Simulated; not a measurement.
{"formula": "CrSnO2", "space_group": "R-3m", "property": "Bader charges", "method": {"name": "r²SCAN+U (U = 1 eV on Cr), with Bader's analysis of the density", "program": "our DFT code", "known_error": "In our tests on over 100 crystals, our DFT code's and VASP's mean charges of an element differed by 0.01 e in the median, and by about 0.3 e at most, in perchlorates, where our DFT code's match a calculation with all the electrons."}, "notes": ["A Bader charge is not an oxidation state: in a salt it's usually smaller, and in an alloy it also counts how the atoms share the space.", "Our own script averages the atoms' charges, and gives any maximum of the density on a bond between two like atoms of a non-metal or metalloid to those atoms.", "Electrons between the atoms, as in an electride, count as an atom's unless the density has a maximum there.", "The values leave out spin–orbit coupling.", "The remaining notes are on the crystal's structure and ground state.", "r²SCAN+U can choose the wrong magnetic order, or give one to a crystal that really has none."], "caution": "The crystal's structure or ground state is in some doubt; see the notes after the results.", "structure": {"cell": {"a": 3.062, "c": 19.649}, "sites": [["Cr", "3a", 0, 0, 0], ["Sn", "3b", 0, 0, 0.5], ["O", "6c", 0, 0, 0.3833]], "relaxed_in": "r²SCAN+U (U = 1 eV on Cr)", "starting_structure": "a calculated one from the Alexandria database"}, "values": {"mean_charges_e": {"Cr": 1.85, "Sn": 0.69, "O": -1.27}, "mean_basin_volumes_Å3": {"Cr": 8.1, "Sn": 20.8, "O": 12.2}}, "ground_state": {"method": "r²SCAN+U", "program": "our DFT code", "energy_above_hull_meV_per_atom": 95, "magnetic_order": "ferromagnetic", "kind_of_order_is_decided_in_this_method": false}, "notes_on_the_results": {"notes": ["The remaining notes are on the crystal's structure and ground state.", "The magnetic order is undecided, since the lowest states are too close to rank with confidence.", "The crystal comes out as a metal with its U, which suits insulators: a U favours moments, and an order of charges or orbitals that would open a gap can be missed."]}, "run_times": {"this_property": ["Our DFT code, r²SCAN+U single point with Bader charges (4 atoms, 6,400 k-points, spin-polarised): 14 s on 16 vCPUs (AMD EPYC)."]}}